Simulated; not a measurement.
{"formula": "MnGa2Se4", "space_group": "I-4", "property": "Raman spectrum", "method": {"name": "harmonic modes at Γ, from force constants by displacements in r²SCAN, and Born charges and Raman tensors by perturbation theory in PBEsol, with Placzek's formula for a powder's areas at 532 nm and 300 K, off resonance", "program": "The DFT code, with our own scripts for the modes, their symmetries and their areas", "known_error": "In our tests on 11 magnets with a gap, ten of them with a U, half of 62 measured Raman lines were met within 1.2%, and nine in ten within 3.8%."}, "notes": ["Strongest means of largest area. Widths aren't calculated, and a narrow line may stand taller.", "At third order the DFT code takes a magnet only in a GGA without a U, whose gap is usually far too narrow, and the response may then be several times too large. So the lines' areas, the permittivity and any longitudinal frequency are unsettled, and nothing that rests on them counts as a value.", "Only a few kinds of bond are examined in naming a mode's motion, so it may also stretch others.", "The magnetic order has less symmetry than the atoms, and the modes are averaged over its domains, so any splitting that it causes is left out.", "Scattering by magnons is left out.", "The remaining notes are on the crystal's structure and ground state.", "r²SCAN can choose the wrong magnetic order, or give one to a crystal that really has none."], "caution": "Some of these results are doubtful; see the notes after them.", "structure": {"cell": {"a": 5.699, "c": 10.851}, "sites": [["Mn", "2a", 0, 0, 0], ["Ga", "2b", 0, 0, 0.5], ["Ga", "2c", 0, 0.5, 0.25], ["Se", "8g", 0.2345, 0.2468, 0.6335]], "relaxed_in": "r²SCAN", "starting_structure": "a measured one from the Crystallography Open Database"}, "values": {"lines_allowed_by_symmetry": 13, "strongest_line_cm-1": null, "strongest_line_percent_of_area": null, "strongest_line_efficiency_1e-9_per_cm_per_sr": null, "total_efficiency_1e-9_per_cm_per_sr": null, "lines": [{"frequency_cm-1": 76, "symmetry": "E", "area_percent_of_strongest": null, "kinetic_energy_and_motion": "Se 69%, Mn 19%"}, {"frequency_cm-1": 92, "symmetry": "B", "area_percent_of_strongest": null, "kinetic_energy_and_motion": "Se 40%, Mn 34%, Ga 26%"}, {"frequency_cm-1": 103, "symmetry": "E", "area_percent_of_strongest": null, "kinetic_energy_and_motion": "Se 50%, Ga 44%"}, {"frequency_cm-1": 119, "symmetry": "B", "area_percent_of_strongest": null, "kinetic_energy_and_motion": "Se 63%, Ga 35%"}, {"frequency_cm-1": 132, "symmetry": "A", "area_percent_of_strongest": null, "kinetic_energy_and_motion": "Se 100%"}, {"frequency_cm-1": 178, "symmetry": "A", "area_percent_of_strongest": null, "kinetic_energy_and_motion": "Se 100%"}, {"frequency_cm-1": 201, "symmetry": "A", "area_percent_of_strongest": null, "kinetic_energy_and_motion": "Se 100%; stretches Ga–Se"}, {"frequency_cm-1": 209, "symmetry": "E", "area_percent_of_strongest": null, "kinetic_energy_and_motion": "Mn 63%, Se 32%; stretches Mn–Se"}, {"frequency_cm-1": 221, "symmetry": "B", "area_percent_of_strongest": null, "kinetic_energy_and_motion": "Se 58%, Ga 34%; stretches Ga–Se"}, {"frequency_cm-1": 224, "symmetry": "B", "area_percent_of_strongest": null, "kinetic_energy_and_motion": "Mn 45%, Se 34%, Ga 21%; stretches Mn–Se"}, {"frequency_cm-1": 233, "symmetry": "E", "area_percent_of_strongest": null, "kinetic_energy_and_motion": "Se 50%, Ga 49%; stretches Ga–Se"}, {"frequency_cm-1": 245, "symmetry": "E", "area_percent_of_strongest": null, "kinetic_energy_and_motion": "Ga 63%, Se 37%; stretches Ga–Se"}, {"frequency_cm-1": 247, "symmetry": "B", "area_percent_of_strongest": null, "kinetic_energy_and_motion": "Ga 57%, Se 43%; stretches Ga–Se"}], "optical_modes_by_where_symmetry_allows_them": {"Raman": "3A", "Raman and infrared": "5B + 5E"}, "mean_electronic_permittivity_in_PBEsol": null}, "ground_state": {"method": "r²SCAN", "program": "dft", "energy_above_hull_meV_per_atom": 0, "magnetic_order": "antiferromagnetic"}, "notes_on_the_results": {"notes": ["By the unsettled areas, the line of largest area, at 178 cm⁻¹ and of symmetry A, has an efficiency of 5837 × 10⁻⁹ per cm and steradian, and 55% of the area of all the transverse lines. Together, they have 10552 × 10⁻⁹ per cm and steradian.", "In the vibration at 178 cm⁻¹, with the largest move of an atom taken as 0.1 Å, the first-order changes of length include +0.04 to +0.06 Å for Ga–Se (2.42 Å long) and −0.09 Å for Mn–Se (2.54 Å long).", "With a least direct gap of only 1.38 eV in PBEsol, the Raman strengths are rough, and in our test a gap of 1.2 eV gave ZnO the wrong strongest line. They grow fast as a gap narrows, so any error in the gap shows in them, and a laser of 2.33 eV that is near the real gap, or above it, gives other strengths, by resonance.", "Polar modes are given at their transverse frequencies, with only the Raman area that is scattered within about 15 cm⁻¹ of those. Their longitudinal and oblique waves scatter at other frequencies, up to 267 cm⁻¹, and are left out of the lines, the total and the shares.", "A separate calculation of its harmonic spectrum, by frozen waves, found no imaginary mode at its own wavevectors.", "The remaining notes are on the crystal's structure and ground state.", "Without a U, the gap in r²SCAN of a compound with moments on an open d shell can be several times too narrow."]}, "run_times": {"this_property": ["r²SCAN finite-difference Γ-point phonons with their ground state (14 atoms, 60 k-points, spin-polarised): 13 min on 16 vCPUs (AMD EPYC).", "PBEsol single point, 2 runs (14 atoms, 32 k-points, spin-polarised): 29 to 35 s each on 4 vCPUs (AMD EPYC).", "PBEsol single point, 2 runs (14 atoms, spin-polarised): 17 s (60 k-points) and 21 s (126 k-points) on 16 vCPUs (AMD EPYC).", "PBEsol DFPT Raman tensors and χ⁽²⁾ with their ground state (14 atoms, 48 k-points, 480-point k-mesh for the field's response in a reduced basis, spin-polarised): 1.9 h on 32 vCPUs (AMD EPYC).", "PBEsol DFPT permittivity and Born charges with their ground state (14 atoms, 60 k-points, further k-points of its own for the field's response, spin-polarised): 1.8 min on 16 vCPUs (AMD EPYC).", "PBEsol single point with band energies, 2 runs (14 atoms, 126 k-points, spin-polarised): 31 s (bands at 44 k-points) and 71 s (bands at 134 k-points) on 16 vCPUs (AMD EPYC).", "Together these used 66 vCPU-hours."]}}